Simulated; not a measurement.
{"formula": "Nb2OF8", "space_group": "P2/c", "property": "point defect", "of": {"defect": "Nb vacancy", "site_is_one_of": [["Nb", "4g", 0.036, 0.0937, 0.1538], ["Nb", "4g", 0.422, 0.2376, 0.6197]]}, "method": {"name": "r²SCAN+rVV10 supercell at one k-point, searched from several starting structures in PBEsol, corrected for its size, and set against HSE06's band edges", "program": "VASP 6.6.1, with our DFT code for the band edges and the permittivity, and pydefect 0.10.1 for the correction"}, "notes": ["Charges from +1 to −5 were calculated, in a supercell of 88 atoms whose images lie 9.9 Å apart. There, at one mean-value k-point, away from Γ, VASP relaxed 35 defect structures with PBEsol, and then, with r²SCAN+rVV10, the best at each charge that the defect held. A relaxation stops, often at its first step in the second functional, once it is predicted to gain under 4 meV more in the first or 8 meV in the second, and that gain is counted. One that runs out of steps may have up to 50 meV left. The size correction (after Kumagai and Oba) uses a static permittivity of 5.1 to 8.0 by axis.", "Only the nearest neighbours are listed, so longer bonds may be left out.", "The remaining notes are on the crystal's structure and ground state.", "In a wide-gap oxide of Ti, V, Nb, Ta, Mo or W, the gap in r²SCAN+rVV10 is typically 0 to 15% below the measured edge of absorption, by our tests."], "caution": "Some of these results are doubtful; see the notes after them.", "values": {"stable_charges": null, "transition_levels": null}, "structure": {"cell": {"a": 8.514, "b": 4.965, "c": 15.336, "beta": 105.94}, "sites": [["Nb", "4g", 0.036, 0.0937, 0.1538], ["Nb", "4g", 0.422, 0.2376, 0.6197], ["O", "4g", 0.2048, 0.06, 0.6277], ["F", "2e", 0, 0.8149, 0.25], ["F", "2f", 0.5, 0.9249, 0.25], ["F", "4g", 0.0197, 0.4261, 0.0987], ["F", "4g", 0.1374, 0.069, 0.9286], ["F", "4g", 0.1485, 0.2335, 0.2775], ["F", "4g", 0.3273, 0.3804, 0.5074], ["F", "4g", 0.3518, 0.5175, 0.682], ["F", "4g", 0.3656, 0.3508, 0.8595], ["F", "4g", 0.4642, 0.105, 0.081]], "relaxed_in": "r²SCAN+rVV10", "starting_structure": "a calculated one from the Materials Project"}, "ground_state": {"method": "r²SCAN+rVV10", "program": "our DFT code", "energy_above_hull_meV_per_atom": 42, "magnetic_order": "none"}, "notes_on_the_results": {"notes": ["The band edges are HSE06's, by our DFT code, 6.4 eV apart. Aligned by the mean electrostatic potential, HSE06's valence-band top lies 0.87 eV below r²SCAN+rVV10's, and its conduction-band bottom 0.43 eV above r²SCAN+rVV10's, whose gap is 5.08 eV with the supercell's settings. Unless it is said below, a deep level stays put while those edges move, so its depth changes by that edge's shift.", "The defect's levels aren't settled, since at a charge of +1, 0, −3 and −5 a run didn't finish or didn't settle.", "The study goes on without counting those runs of the defect, so none of the numbers below is settled. That leaves no calculated state at a charge of +1, 0, −3 and −5, though one there may be stable. It may lie far lower, so any formation energy below may be far too high, and any charge beyond those that were calculated is a guess. As the Fermi level rises through the gap, the defect's charge goes from 0 to −1. (0/−1) isn't settled: at a charge of 0, a state that holds its hole may be missing. It isn't known whether the defect can turn positive.", "At a charge of −1, one O atom nearby moves 1.4 Å towards the site, and then has 2 F at 1.42 Å.", "Formation energy, not settled: 7.21 eV with the Fermi level in mid-gap (10.15 eV or less at the valence-band top and 4.02 eV at the conduction-band bottom), under the conditions of growth that favour the defect most, with a chemical potential, counted from the element at 0 K, of −8.12 eV for Nb, in equilibrium with O₂ gas at 1000 K and 1 bar, solid NbF₅ from the Materials Project and solid NbOF₃ from our own calculations. Under the conditions that favour it least, it costs 6.98 eV more. These energies put the crystal 42 meV per atom above its competing phases of other formulas, so it is taken as level with them, which narrows the chemical potentials' range or fixes them.", "At a charge of +1, 0, −1, −3 and −5 at least one starting structure didn't settle, or rearranged the whole cell, and is left out. It didn't settle on every site, so a lower one may have been missed. At a charge of −3 or above, the vacancy's holes can bond the anions around it in many ways. So further starting structures brought those anions together, or moved one towards the empty site. The most promising new structures, if any, were also relaxed in r²SCAN+rVV10, and count where it finds them clearly lower. A still lower one isn't ruled out. Not every starting structure settled in the search for a distortion that traps a hole at a charge of −1, so a lower state at a charge of 0 may have been missed.", "These further numbers aren't settled. At a charge of 0 the search for a trapped hole found one that is bound by 3.50 eV, but its level reached the gap's other edge, where this method can't follow it. The distortion that traps the hole costs 2.04 eV, so that its light would peak at 0.84 eV. With a calculated band mass of 15 free-electron masses, a hydrogen-like model would bind the hole at a charge of 0 by roughly 5.2 eV, though it doesn't hold for so tight an orbit.", "The remaining notes are on the crystal's structure and ground state.", "The crystal's relaxation moved far from the starting structure."], "on_the_method": {"known_error": "This sort of defect wasn't checked systematically, but donors' levels deeper than 0.1 eV were 0.4 eV from measured ones on average, and anion vacancies' 0.6 eV; formation energies were 0.5 eV off for Schottky and Frenkel pairs, nearly all in halides, and a like calculation of neutral oxygen vacancies was 0.8 eV off."}}, "run_times": {"this_property": ["Our DFT code, r²SCAN single point (44 atoms, 18 k-points): 27 s on 4 vCPUs (Intel Xeon 6975P-C).", "Our DFT code, r²SCAN single point (44 atoms, 64 k-points): 20 s on 16 vCPUs (AMD EPYC).", "Our DFT code, r²SCAN single point with band energies, 4 runs (44 atoms): from 12 s (18 k-points, bands at 11 k-points) to 29 s (18 k-points, bands at 60 k-points) on 16 vCPUs, summing to 83 s.", "Our DFT code, HSE06 single point with band energies (44 atoms, 8 k-points, bands at 2 k-points): 2.2 min on 16 vCPUs (AMD EPYC).", "Our DFT code, r²SCAN DFPT Γ-point phonons, permittivity and Born charges with their ground state (44 atoms, 18 k-points, further k-points of its own for the field's response): 3.5 min on 16 vCPUs (Intel Xeon).", "pydefect, finite-size charge corrections, 17 runs: 2 to 6 s each on 4 vCPUs (AMD EPYC), summing to 54 s.", "Its runs, timed or not, include those on the perfect crystal, and any on an element, but not those behind its hull of competing phases."]}}